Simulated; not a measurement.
{"formula": "C4HClN2S2", "space_group": "P2_1/c", "property": "spin–orbit splittings at the band edges", "method": {"name": "r²SCAN with spin–orbit coupling", "program": "dft", "known_error": "In our tests on 11 semiconductors with no atom heavier than tellurium, r²SCAN's split-off energies were typically 5% under the measured ones (in Carrier and Wei, arXiv:cond-mat/0403409), while its gaps are usually too narrow, and its spin splittings have had only one test against measurement (Sakano et al., arXiv:1205.3005)."}, "notes": ["The bands, and so the gap, were made self-consistent with spin–orbit coupling, with no atom moved.", "The crystal has an inversion, which with time reversal keeps every level twofold, so no band's spins are split.", "Coordinates of k are in the reciprocal axes of the conventional cell."], "caution": "The crystal's structure or ground state is in some doubt; see the notes after the results.", "structure": {"cell": {"a": 7.537, "b": 11.092, "c": 7.941, "beta": 106.38}, "sites": [["C", "4e", 0.0788, 0.2111, 0.3482], ["C", "4e", 0.1747, 0.0776, 0.9428], ["C", "4e", 0.1992, 0.1999, 0.9561], ["C", "4e", 0.2982, 0.0023, 0.0605], ["H", "4e", 0.062, 0.0382, 0.8414], ["N", "4e", 0.1089, 0.0974, 0.375], ["N", "4e", 0.4041, 0.5552, 0.664], ["S", "4e", 0.2869, 0.0592, 0.5357], ["S", "4e", 0.3816, 0.2333, 0.6121], ["Cl", "4e", 0.1121, 0.7429, 0.8149]], "relaxed_in": "r²SCAN+rVV10", "starting_structure": "a measured one from the Crystallography Open Database"}, "values": {"r²SCAN_gap_without_the_coupling_eV": 1.72, "r²SCAN_gap_with_the_coupling_eV": 1.72, "valence_top_at": "near k = (0.5, 0.42, 0)", "conduction_bottom_at": "zone-boundary point k = (0.5, 0.5, 0)", "valence_spin_splitting_meV": 0, "valence_spin_splitting_coefficient_α_eV_Å": 0, "conduction_spin_splitting_meV": 0, "conduction_spin_splitting_coefficient_α_eV_Å": 0}, "ground_state": {"method": "r²SCAN+rVV10", "program": "dft", "energy_above_hull_meV_per_atom": 377, "magnetic_order": "none"}, "notes_on_the_results": {"notes": ["Without the coupling, neither edge is a threefold level that lies clear of the other bands, so no split-off energy is given.", "The remaining notes are on the crystal's structure and ground state.", "In our tests on crystals of molecules, so narrow a gap in r²SCAN+rVV10 was typically 25 to 40% narrower than HSE06's, which may itself be too narrow."]}, "run_times": {"this_property": ["r²SCAN single point, 2 runs (40 atoms): 6 s (20 k-points) and 11 s (60 k-points) on 16 vCPUs (AMD EPYC).", "r²SCAN single point with band energies, 3 runs (40 atoms, 20 k-points): from 9 s (bands at 17 k-points) to 25 s (bands at 69 k-points) on 16 vCPUs, summing to 48 s.", "r²SCAN+SOC single point with band energies (40 atoms, 20 k-points, with a search for the band edges over many further k-points): 29 s on 16 vCPUs (AMD EPYC).", "Together these used 25 vCPU-minutes."]}}